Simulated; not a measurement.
{"formula": "OsO2", "space_group": "P4_2/mnm", "property": "relaxed structure and ground state", "method": {"name": "rVV10", "program": "VASP 6.6.1", "in_general": "The crystal is relaxed with density functional theory in VASP, a plane-wave PAW code, using rVV10, a nonlocal van der Waals functional, with spin. DFT starts from a learned potential's guess (PET-MAD or PET-OMat) where that lies near the starting structure, and from the starting structure too where the guess goes far. A few collinear magnetic orders are tried wherever a moment survives, and the relaxation keeps the starting symmetry unless such an order lowers it. All this is at 0 K, for perfectly ordered crystals, without zero-point energy, spin–orbit coupling or a Hubbard U. VASP gives the energies, forces and stresses, and our own optimiser moves the atoms and the cell, with the stress corrected for the finite cutoff."}, "values": {"volume_Å3_per_atom": 11.14, "density_g_per_cm3": 11.04, "formation_energy_eV_per_atom": -1.122, "band_gap_eV": 0.0, "magnetic_order": "none"}, "structure": {"cell": {"a": 4.534, "c": 3.251}, "sites": [["Os", "2a", 0, 0, 0], ["O", "4f", 0.3082, 0.3082, 0]], "relaxed_in": "rVV10", "starting_structure": "a measured one from the Crystallography Open Database", "before_relaxation": {"space_group": "P4_2/mnm", "cell": {"a": 4.5, "c": 3.184}, "sites": [["Os", "2a", 0, 0, 0], ["O", "4f", 0.3081, 0.3081, 0]]}}, "measured": ["Measured at an unlisted temperature: a = 4.500 Å and c = 3.184 Å (Baur and Khan, Acta Crystallographica B, 1971; COD 9007542). The relaxed volume is 3.6% larger. In the measured cell, the relaxed fractional coordinates put every atom within 0.01 Å of its measured place."], "notes_on_the_results": {"notes": ["Relaxed OsO₂: space group P4_2/mnm, 6 atoms in the primitive cell, 11.14 Å³ per atom, 11.04 g/cm³", "Neighbours: Os has 6 O (2 at 1.98 and 4 at 2.04 Å) [OsO₆ octahedron, angles 74 to 106°]. O has 3 Os (1 at 1.98 and 2 at 2.04 Å). The shortest Os–Os distance is 3.25 Å.", "Formation energy: −1.122 eV per atom, from hcp Os (space group P6_3/mmc) and O₂ molecules.", "Magnetism: no moments. No lower state came from starting with parallel or opposed spins.", "Band gap (rVV10): none, so it is a metal. The density of states at the Fermi level, averaged over about 0.1 eV, is 0.43 per eV per atom."]}, "run_times": {"this_calculation": ["VASP, rVV10 single point, 10 runs: from 15 s (6 atoms, 200 k-points, light settings) to 1.7 min (12 atoms, 96 k-points, spin-polarised, light settings) on 16 vCPUs (AMD EPYC), summing to 8.0 min.", "The learned potential PET-OMat, finite-difference Hessian to precondition DFT's relaxation, 2 runs (6 atoms): 8 to 9 s each on 4 vCPUs (AMD EPYC).", "VASP, rVV10 relaxation, 2 runs (6 atoms): 61 s (300 k-points, 4 steps) and 1.7 min (648 k-points, 3 steps) on 16 vCPUs.", "VASP, rVV10 single point with band energies (6 atoms, 648 k-points, bands at 176 k-points): 56 s on 16 vCPUs (Intel Xeon).", "Together these used 3.1 vCPU-hours."]}}